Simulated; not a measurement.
{"formula": "La2CoSi2", "space_group": "C2/m", "property": "plasma frequency and Fermi velocity", "method": {"name": "r²SCAN", "program": "The DFT code and BoltzTraP2 26.3.1", "known_error": "In our tests on 28 metals, its plasma frequencies missed the measured ones by 13% in the median and were mostly too high, most of all in the magnets Fe and FeSn, at 1.7 and 2.6 times the measured."}, "notes": ["BoltzTraP2 interpolated the bands from 1891 irreducible k-points. The sums over the Fermi surface are at 300 K, without spin–orbit coupling, averaged over magnetic domains. The plasma frequency is Drude's, unscreened. All electrons are taken to have one mean free path λ, which isn't calculated. Correlations that make electrons heavier are left out.", "These are the figures of the magnetic order that is given, and can change much with that order.", "The remaining notes are on the crystal's structure and ground state.", "r²SCAN puts the magnetic metals Cr, Fe and Co too low in energy beside many of their compounds, so one that has been made can seem unstable, most of all where that element is among its competing phases.", "A non-collinear magnetic order, of which none was calculated, may be lower.", "r²SCAN can give a metal moments that are too large, or that the real one lacks, and can choose the wrong order."], "caution": "The crystal's structure or ground state is in some doubt; see the notes after the results.", "structure": {"cell": {"a": 11.695, "b": 4.224, "c": 10.36, "beta": 119.89}, "sites": [["La", "4i", 0.0043, 0, 0.339], ["La", "4i", 0.1884, 0, 0.0959], ["Co", "4i", 0.2846, 0, 0.6262], ["Si", "4i", 0.316, 0, 0.4239], ["Si", "4i", 0.5119, 0, 0.1296]], "relaxed_in": "r²SCAN", "starting_structure": "a guess, made by putting other elements into a known structure and scaling its cell"}, "values": {"plasma_frequency_eV": 1.6, "rms_fermi_velocity_1e5_m_per_s": 2.09, "resistivity_times_mean_free_path_1e-16_ohm_m2": 43.8, "lowest_plasma_frequency_eV": 1.54, "highest_plasma_frequency_eV": 1.64, "resistivity_times_mean_free_path_along_best_axis_1e-16_ohm_m2": 42.0, "resistivity_times_mean_free_path_along_worst_axis_1e-16_ohm_m2": 46.7}, "ground_state": {"method": "r²SCAN", "program": "dft", "energy_above_hull_meV_per_atom": 81, "magnetic_order": "antiferromagnetic"}, "notes_on_the_results": {"notes": ["The plasma frequency is 1.64 eV along b, 1.62 at 4° from [10−1] and 1.54 at 12° from [101], with a root mean square of 1.60. On their own k-mesh, these sums have 0.50 states per eV and atom at the Fermi level.", "The resistivity times λ is 42.0 × 10⁻¹⁶ Ω m² at 4° from c, 43.0 along b and 46.7 at 4° from the normal to the bc plane, with a harmonic mean of 43.8.", "The remaining notes are on the crystal's structure and ground state.", "In its magnetic order, a distortion strains the crystal by up to 0.2% and shifts atoms by up to 0.03 Å, which is averaged out in the structure that is given."]}, "run_times": {"this_property": ["r²SCAN single point with band energies, 11 runs (20 atoms, 288 k-points, spin-polarised): from 2.5 min (bands at 98 k-points) to 4.0 min (bands at 358 k-points) on 16 vCPUs (AMD EPYC), summing to 35 min.", "BoltzTraP2, band interpolation and Boltzmann transport, 4 runs (20 atoms, 16 bands): from 3 s (266 irreducible k-points) to 14 s (1,891 irreducible k-points) on 4 vCPUs (Intel Xeon), summing to 25 s.", "Together these used 9.5 vCPU-hours."]}}